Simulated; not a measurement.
{"formula": "Tl3Ga9O2S13", "space_group": "P-6", "property": "effective masses", "method": {"name": "r²SCAN without spin–orbit coupling or phonons, as the bare bands' conductivity masses, averaged over each edge's carriers at 300 K", "program": "The DFT code and BoltzTraP2 26.3.1", "known_error": "Without spin–orbit coupling, masses in compounds of Tl, Pb, Bi, Po or At can be far off, and in our tests on two lead chalcogenides were about four times the measured ones or more."}, "notes": ["A carrier's mass is the harmonic mean over directions.", "The distance to the next band is the least at one k-point, among the states within 0.1 eV of the edge.", "Spin–orbit coupling on its heavy atoms can change the masses markedly.", "The remaining notes are on the crystal's structure and ground state.", "The gap in r²SCAN is typically 20 to 30% too narrow, by our tests.", "With spin–orbit coupling a gap in r²SCAN is usually too narrow, so it needn't be nearer the real one than the gap without."], "structure": {"cell": {"a": 9.643, "c": 7.443}, "sites": [["Tl", "1a", 0, 0, 0], ["Tl", "1b", 0, 0, 0.5], ["Tl", "1c", "1/3", "2/3", 0], ["Ga", "3k", 0.072, 0.4566, 0.5], ["Ga", "6l", 0.4421, 0.2458, 0.2348], ["O", "2i", "2/3", "1/3", 0.2361], ["S", "1d", "1/3", "2/3", 0.5], ["S", "3j", 0.3616, 0.3337, 0], ["S", "3k", 0.3852, 0.3388, 0.5], ["S", "6l", 0.0222, 0.3176, 0.2453]], "relaxed_in": "r²SCAN", "starting_structure": "a calculated one from the Materials Project"}, "values": {"electron_mass_mₑ": 1.1, "electron_masses_by_direction_mₑ": {"in the ab plane": 4.4, "along c": 0.46}, "electron_density_of_states_mass_mₑ": 2.9, "effective_density_of_conduction_states_at_300_K_per_cm3": 1.2e+20, "conduction_bottom_at": "K", "distance_to_the_next_conduction_band_eV": 0.32, "hole_mass_mₑ": 2.8, "hole_masses_by_direction_mₑ": {"in the ab plane": 2.2, "along c": 6.2}, "hole_density_of_states_mass_mₑ": 4.3, "effective_density_of_valence_states_at_300_K_per_cm3": 2.3e+20, "valence_top_at": "Γ", "distance_to_the_next_valence_band_eV": 0.12}, "ground_state": {"method": "r²SCAN", "program": "dft", "energy_above_hull_meV_per_atom": 7, "magnetic_order": "none"}, "run_times": {"this_property": ["r²SCAN single point with band energies, 5 runs (27 atoms, 3×3×3 k-mesh): from 14 s (bands at 20 k-points) to 2.0 min (bands at 320 k-points) on 16 vCPUs (AMD EPYC), summing to 6.1 min.", "BoltzTraP2, band interpolation and Boltzmann transport (27 atoms, 8 bands, 376 irreducible k-points): 5 s on 4 vCPUs (AMD EPYC).", "Together these used 98 vCPU-minutes."]}}